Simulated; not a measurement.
{"formula": "Ag2SnSe2S", "space_group": "Cmc2_1", "property": "point defect", "of": {"defect": "Ag on Sn's site"}, "method": {"name": "r²SCAN+rVV10 supercell at one k-point, searched from several starting structures in PBEsol, corrected for its size, and set against HSE06's band edges", "program": "VASP 6.6.1, with our DFT code for the band edges and the permittivity, and pydefect 0.10.1 for the correction", "known_error": "This sort of defect wasn't checked systematically, but donors' levels deeper than 0.1 eV were 0.4 eV from measured ones on average, and anion vacancies' 0.6 eV; formation energies were 0.5 eV off for Schottky and Frenkel pairs, nearly all in halides, and a like calculation of neutral oxygen vacancies was 0.8 eV off."}, "notes": ["The remaining notes are on the crystal's structure and ground state.", "r²SCAN+rVV10 puts Cu's and Ag's filled d levels too high, so such a compound's gap is typically 0.6 to 1.1 eV too narrow, and can close."], "caution": "Some of these results are doubtful; see the notes after them.", "structure": {"cell": {"a": 12.493, "b": 7.324, "c": 6.826}, "sites": [["Ag", "8b", 0.1465, 0.1598, 0], ["Sn", "4a", 0, 0.3315, 0.4779], ["Se", "8b", 0.1699, 0.178, 0.3801], ["S", "4a", 0, 0.3517, 0.8466]], "relaxed_in": "r²SCAN+rVV10", "starting_structure": "a calculated one from the Alexandria database"}, "values": {"host_band_gap_eV": 0.81, "stable_charges": null, "transition_levels": [{"charges": "0/-1", "above_valence_band_eV": null, "below_conduction_band_eV": null}], "formation_energy_with_fermi_level_at_valence_band_top_eV": {"0": null, "-1": null, "-2": 2.73, "-3": 4.25}, "formation_energy_with_fermi_level_in_mid_gap_eV": null, "growth_for_these_energies": {"favours_the_defect": "most", "chemical_potentials_from_elements_at_0_K_eV": {"Ag": -0.17, "Sn": -1.24}, "in_equilibrium_with": ["the phases into which the crystal would decompose, in its place", "solid SnSe₂ from the Materials Project", "solid AgSe₂ (structure by analogy)"]}, "opposite_growth": {"chemical_potentials_from_elements_at_0_K_eV": {"Ag": -0.1, "Sn": -0.95}, "in_equilibrium_with": ["the phases into which the crystal would decompose, in its place", "solid SnSe₂ from the Materials Project", "solid Ag₈SnSe₆ from the Materials Project", "solid AgSnSe₂ from the Materials Project"], "adds_to_formation_energy_eV": 0.22}}, "ground_state": {"method": "r²SCAN+rVV10", "program": "our DFT code", "energy_above_hull_meV_per_atom": 39, "magnetic_order": "none"}, "notes_on_the_results": {"notes": ["Charges from +1 to −3 were calculated, in a supercell of 48 atoms whose images lie 10.0 Å apart. There, at one mean-value k-point, away from Γ, VASP relaxed 17 defect structures with PBEsol, and then, with r²SCAN+rVV10, the best at each charge that the defect held. A relaxation stops, often at its first step in the second functional, once it is predicted to gain under 4 meV more in the first or 8 meV in the second, and that gain is counted. One that runs out of steps may have up to 50 meV left. The size correction (after Kumagai and Oba) uses a static permittivity of 10.4 to 13.2 by axis, from our DFT code's perturbation theory with r²SCAN. That functional gives this crystal a direct gap of only 0.35 eV, so the permittivity is a rough one, from a coarse k-mesh that avoids the points of high symmetry.", "Aligned by the mean electrostatic potential, HSE06's valence-band top lies 0.38 eV below r²SCAN+rVV10's, and its conduction-band bottom 0.22 eV above r²SCAN+rVV10's, whose gap is 0.21 eV with the supercell's settings. These values leave out spin–orbit coupling, which hardly changes the ground state's gap. Unless it is said below, a deep level stays put while those edges move, so its depth changes by that edge's shift.", "The level (0/−1) isn't given: a further hole may well be held like the one before it, but this method can't show how deeply. It isn't known whether the defect can turn positive. It isn't clear whether one of its orbitals shifts with a band edge from r²SCAN to HSE06, which leaves its formation energy unsettled.", "At a charge of −1, with two unpaired electrons and 45% of the atoms' spin on two Se and one Ag, it has 2 S at 2.49 Å and 2 Se at 2.54 Å, where Sn had 2 Se at 2.49 Å and 2 S at 2.49 to 2.52 Å.", "These energies put the crystal 39 meV per atom above its competing phases of other formulas, so it is taken as level with them, which narrows the chemical potentials' range or fixes them.", "Where Ag has a partly filled d or f shell, its levels are less sure, since r²SCAN misplaces such a shell. The spin isn't settled, since with no unpaired electrons the charge of −1 lies only about 0.06 eV higher than with two.", "These further numbers aren't settled. By r²SCAN+rVV10's own states, at +1, 0, −1, −2 and −3, (0/−1) lies 0.19 eV inside the valence band. A carrier in a wide orbital is counted from its band edge there, and moves with it from r²SCAN to HSE06. The energy of so spread a hole depends on the cell. At its one k-point, the perfect crystal's highest filled level lies 0.18 eV below the valence-band top.", "These numbers aren't settled, and are only for information. The charges that came out stable are 0 and −1. With the Fermi level at the valence-band top, the formation energy came out at 1.59 eV or less at a charge of 0 and 1.78 eV at −1. A bound isn't a run's energy, but that of the next charge with a weakly bound carrier added. In mid-gap the formation energy came out at 1.38 eV.", "With the Fermi level at the valence-band top, the formation energy is 2.39 eV at a charge of +1. By these runs that charge is never stable, and in a larger cell the defect may not keep it.", "The size correction reaches 1.6 eV, so the energy at a charge of −3 is less sure. Each charge's spin was chosen at a k-point that splits degenerate levels, and in PBEsol unless another came close there, so a higher one may be the true one. Only the nearest neighbours are listed, so longer bonds may be left out."]}, "run_times": {"this_property": ["Our DFT code, r²SCAN single point, 2 runs (12 atoms): 26 s (36 k-points) and 39 s (120 k-points) on 4 vCPUs (Intel Xeon).", "Our DFT code, r²SCAN single point with band energies (12 atoms, 72 k-points, bands at 84 k-points): 13 s on 16 vCPUs (AMD EPYC).", "Our DFT code, r²SCAN single point with band energies, 2 runs (12 atoms): 22 s (64 k-points, bands at 4 k-points) and 36 s (72 k-points, bands at 8 k-points) on 4 vCPUs.", "Our DFT code, HSE06 single point with band energies, 2 runs (12 atoms, 60 k-points): 3.0 min (bands at 1 k-point) and 5.2 min (bands at 5 k-points) on 16 vCPUs (AMD EPYC).", "Our DFT code, HSE06 single point (12 atoms, 60 k-points): 1.9 min on 16 vCPUs (AMD EPYC).", "Our DFT code, r²SCAN DFPT permittivity and Born charges with their ground state (12 atoms, 36 k-points): 4.1 min on 16 vCPUs (AMD EPYC).", "Our DFT code, r²SCAN DFPT Γ-point phonons with their ground state (12 atoms, 36 k-points): 16 min on 16 vCPUs (AMD EPYC).", "pydefect, finite-size charge corrections, 19 runs: 2 to 4 s each on 4 vCPUs (Intel Xeon), summing to 43 s.", "Its runs, timed or not, include those on the perfect crystal, and any on an element, but not those behind its hull of competing phases."]}}